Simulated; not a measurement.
{"formula": "Sr2Eu2SnF10", "space_group": "I4/mmm", "property": "Mössbauer parameters", "of": {"nucleus": "119Sn"}, "method": {"name": "r²SCAN", "program": "dft", "known_error": "In our tests its isomer shifts missed 27 measured ones by 0.12 mm/s on average, and its splittings were typically a quarter off, and too large for tin(II)."}, "notes": ["The parameters are for atoms at rest. Velocities are for the γ ray of 23.87 keV. The splitting has the sign of eQVzz, for the excited level's tabulated quadrupole moment Q of −132 mb (Stone, IAEA, INDC(NDS)-0833, 2021).", "The hyperfine field rests on the calculated magnetic order, leaves out its orbital and dipolar parts, and isn't given as a value. At Sb in Pd₂MnSb it was 15% too large (Phys. Rev. C 13, OSTI 7362589).", "The isomer shift is against CaSnO₃ or SnO₂, from the density at the nucleus by a straight line that is fitted to the measured shifts of 27 sites. How well it ranks similar crystals hasn't been tested.", "Spin–orbit coupling is left out, which can move the gradients at and beside Eu and Sn. In our tests it moved some heavy elements' by next to nothing, and Bi's in Bi₂Se₃ by over half.", "The gradients are those of the magnetic state, whose order, uneven filling of the orbitals or slight distortion can give a site a gradient or an asymmetry that the structure's symmetry forbids.", "The remaining notes are on the crystal's structure and ground state.", "r²SCAN can make the volume of a compound of divalent Eu 5% too small.", "Going by its formulas, the lowest mixture of competing phases holds more trivalent Eu than the crystal does. r²SCAN binds that ion too weakly, and so puts the crystal too low against that mixture, by up to about 40 meV per atom.", "r²SCAN can choose the wrong magnetic order in a metal."], "caution": "The crystal's structure or ground state is in some doubt; see the notes after the results.", "structure": {"cell": {"a": 4.104, "c": 29.018}, "sites": [["Sr", "4e", 0, 0, 0.2002], ["Eu", "4e", 0, 0, 0.3999], ["Sn", "2a", 0, 0, 0], ["F", "4d", 0, 0.5, 0.25], ["F", "8g", 0, 0.5, 0.0511], ["F", "8g", 0, 0.5, 0.1505]], "relaxed_in": "r²SCAN", "starting_structure": "a calculated one, made by putting other elements into a structure from the Materials Project or the Crystallography Open Database and relaxing it with the learned potential PET-OMat"}, "values": {"sites": {"Sn": {"isomer_shift_mm_per_s": 4.62, "quadrupole_splitting_mm_per_s": 0.31, "Vzz_1e21_V_per_m2": -3.72, "asymmetry": 0, "Vzz_axis": "along c", "contact_hyperfine_field_T": null}}}, "ground_state": {"method": "r²SCAN", "program": "dft", "energy_above_hull_meV_per_atom": 118, "magnetic_order": "ferromagnetic", "kind_of_order_is_decided_in_this_method": false}, "notes_on_the_results": {"notes": ["At Sn the calculation gives a contact hyperfine field of −4.9 T, counted as positive along the crystal's net spin moment.", "By Löwdin's projections, Sn's valence shell holds 1.87 s and 0.95 p electrons, of which the p orbital along the axis of Vzz holds 0.33 electrons, and the two across it 0.31 each on average. These counts move charge from anions to cations, so they compare only between sites with like neighbours, and to about 0.03 electron. In our tests an imbalance of under 0.2 electron followed the gradient poorly. In a few test crystals an s electron was worth about +3.6 mm/s of shift, and a p electron −0.4.", "The remaining notes are on the crystal's structure and ground state.", "The magnetic order is undecided, since the lowest states are too close to rank with confidence.", "r²SCAN puts europium's filled 4f states too high, which often closes a gap, and then makes its magnetic order unreliable. In that functional the crystal's electrons nearly fill whole bands, so the real one may well be a semiconductor.", "Spin–orbit coupling takes the ground state's density of states at the Fermi level from 0.22 to 0.80 per eV per atom. So large a change may come from a sharp peak, and is then unreliable."]}, "run_times": {"this_property": ["r²SCAN single point with electric field gradients, 2 runs (15 atoms, spin-polarised): 29 s (400 k-points) and 2.2 min (1,024 k-points) on 16 vCPUs (Intel Xeon).", "r²SCAN single point (15 atoms, 400 k-points, spin-polarised): 73 s on 16 vCPUs (Intel Xeon).", "Together these used 62 vCPU-minutes."]}}